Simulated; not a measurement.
{"formula": "NiPdCu2", "space_group": "P4/mmm", "property": "Bader charges", "method": {"name": "r²SCAN, with Bader's analysis of the density", "program": "our DFT code", "known_error": "In our tests on over 100 crystals, our DFT code's and VASP's mean charges of an element differed by 0.01 e in the median, and by about 0.3 e at most, in perchlorates, where our DFT code's match a calculation with all the electrons."}, "notes": ["A Bader charge is not an oxidation state: in a salt it's usually smaller, and in an alloy it also counts how the atoms share the space.", "Our own script averages the atoms' charges, and gives any maximum of the density on a bond between two like atoms of a non-metal or metalloid to those atoms.", "Electrons between the atoms, as in an electride, count as an atom's unless the density has a maximum there.", "The remaining notes are on the crystal's structure and ground state.", "r²SCAN can give a metal moments that are too large, or that the real one lacks, and can choose the wrong order."], "caution": "The crystal's structure or ground state is in some doubt; see the notes after the results.", "structure": {"cell": {"a": 3.646, "c": 3.668}, "sites": [["Ni", "1a", 0, 0, 0], ["Pd", "1c", 0.5, 0.5, 0], ["Cu", "2e", 0, 0.5, 0.5]], "relaxed_in": "r²SCAN", "starting_structure": "a calculated one from the Alexandria database"}, "values": {"mean_charges_e": {"Ni": 0.12, "Pd": -0.4, "Cu": 0.14}, "mean_basin_volumes_Å3": {"Ni": 11.3, "Pd": 15.3, "Cu": 11.1}}, "ground_state": {"method": "r²SCAN", "program": "our DFT code", "energy_above_hull_meV_per_atom": 88, "magnetic_order": "antiferromagnetic"}, "notes_on_the_results": {"notes": ["The remaining notes are on the crystal's structure and ground state.", "In its magnetic order, a distortion strains the crystal by up to 0.3%, which is averaged out in the structure that is given."]}, "run_times": {"this_property": ["Our DFT code, r²SCAN single point with Bader charges (8 atoms, 2,156 k-points, spin-polarised): 1.7 min on 16 vCPUs (Intel Xeon)."]}}